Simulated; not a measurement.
{"formula": "Mg6RuGa2", "space_group": "P-62m", "property": "plasma frequency and Fermi velocity", "method": {"name": "r²SCAN", "program": "The DFT code and BoltzTraP2 26.3.1", "known_error": "In our tests on 28 metals, its plasma frequencies missed the measured ones by 13% in the median and were mostly too high, most of all in the magnets Fe and FeSn, at 1.7 and 2.6 times the measured."}, "notes": ["BoltzTraP2 interpolated the bands from 726 irreducible k-points. The sums over the Fermi surface are at 300 K, without spin–orbit coupling. The plasma frequency is Drude's, unscreened. All electrons are taken to have one mean free path λ, which isn't calculated. Correlations that make electrons heavier are left out.", "These are the figures of the magnetic order that is given, and can change much with that order.", "The remaining notes are on the crystal's structure and ground state.", "r²SCAN can give a metal moments that are too large, or that the real one lacks, and can choose the wrong order."], "caution": "The crystal's structure or ground state is in some doubt; see the notes after the results.", "structure": {"cell": {"a": 7.94, "c": 3.072}, "sites": [["Mg", "3f", 0.3633, 0, 0], ["Mg", "3g", 0.7178, 0, 0.5], ["Ru", "1a", 0, 0, 0], ["Ga", "2d", "1/3", "2/3", 0.5]], "relaxed_in": "r²SCAN", "starting_structure": "a calculated one from the Alexandria database"}, "values": {"plasma_frequency_eV": 4.68, "rms_fermi_velocity_1e5_m_per_s": 7.86, "resistivity_times_mean_free_path_1e-16_ohm_m2": 18.9, "lowest_plasma_frequency_eV": 3.87, "highest_plasma_frequency_eV": 5.98, "resistivity_times_mean_free_path_along_best_axis_1e-16_ohm_m2": 12.6, "resistivity_times_mean_free_path_along_worst_axis_1e-16_ohm_m2": 25.2, "spin_polarisation_of_current_percent": 16}, "ground_state": {"method": "r²SCAN", "program": "dft", "energy_above_hull_meV_per_atom": 61, "magnetic_order": "ferromagnetic"}, "notes_on_the_results": {"notes": ["The plasma frequency is 3.87 eV in the ab plane and 5.98 along c, with a root mean square of 4.68.", "The resistivity times λ is 25.2 × 10⁻¹⁶ Ω m² in the ab plane and 12.6 along c, with a harmonic mean of 18.9.", "The mean plasma frequency is 3.57 eV for the majority spin and 3.03 eV for the minority spin, which add in squares. In these sums the two spins have 0.13 and 0.12 states per eV and atom, with root-mean-square velocities of 8.28 and 7.38 × 10⁵ m/s. With one relaxation time, the current's spin polarisation is 16%, in favour of the majority spin.", "The remaining notes are on the crystal's structure and ground state.", "The ground state leaves out spin–orbit coupling, which is strong on Ru, and can change or remove the moments, and with them the order and any gap."]}, "run_times": {"this_property": ["r²SCAN single point with band energies, 7 runs (9 atoms, 768 k-points, spin-polarised): from 17 s (bands at 56 k-points) to 37 s (bands at 320 k-points) on 16 vCPUs (AMD EPYC), summing to 3.5 min.", "BoltzTraP2, band interpolation and Boltzmann transport, 4 runs (9 atoms): from 16 s (10 bands, 56 irreducible k-points) to 20 s (10 bands, 726 irreducible k-points) on 4 vCPUs (Intel Xeon), summing to 74 s.", "Together these used 60 vCPU-minutes."]}}